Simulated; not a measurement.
{"formula": "ScPd", "space_group": "Pm-3m", "property": "relaxed structure and ground state", "method": {"name": "PBE", "program": "dft", "in_general": "The crystal is relaxed with density functional theory in a plane-wave PAW code, using PBE, a GGA functional, with spin. DFT starts from a learned potential's guess (PET-MAD or PET-OMat) where that lies near the starting structure, and from the starting structure too where the guess goes far. A few collinear magnetic orders are tried wherever a moment survives, and the relaxation keeps the starting symmetry unless such an order lowers it. All this is at 0 K, for perfectly ordered crystals, without zero-point energy, spin–orbit coupling, a Hubbard U or long-range dispersion forces."}, "values": {"volume_Å3_per_atom": 18.21, "density_g_per_cm3": 6.9, "formation_energy_eV_per_atom": -0.895, "band_gap_eV": 0.0, "magnetic_order": "none"}, "structure": {"cell": {"a": 3.315}, "sites": [["Sc", "1a", 0, 0, 0], ["Pd", "1b", 0.5, 0.5, 0.5]], "relaxed_in": "PBE", "starting_structure": "a measured one from the Crystallography Open Database", "before_relaxation": {"space_group": "Pm-3m", "cell": {"a": 3.283}, "sites": [["Sc", "1a", 0, 0, 0], ["Pd", "1b", 0.5, 0.5, 0.5]]}}, "measured": ["Measured at an unlisted temperature: a = 3.283 Å (Transactions of the Metallurgical Society of AIME 224, 1082, 1962; COD 1523179). The relaxed volume is 3.0% larger."], "notes_on_the_results": {"notes": ["Relaxed ScPd: space group Pm-3m, 2 atoms in the primitive cell, 18.21 Å³ per atom, 6.90 g/cm³", "Neighbours: Sc has 8 Pd at 2.87 Å and 6 Sc at 3.31 Å. Pd has 8 Sc at 2.87 Å and 6 Pd at 3.31 Å.", "Formation energy: −0.895 eV per atom, from hcp Sc (space group P6_3/mmc) and fcc Pd (space group Fm-3m).", "Magnetism: no moments. No lower state came from starting with parallel or opposed spins.", "Band gap (PBE): none, so it is a metal. The density of states at the Fermi level, averaged over about 0.1 eV, is 0.68 per eV per atom."]}, "run_times": {"this_calculation": ["PBE single point, 9 runs: from 1 s (2 atoms, 256 k-points, spin-polarised) to 7 s (4 atoms, 1,024 k-points, spin-polarised, light settings) on 4 vCPUs (AMD EPYC), summing to 22 s.", "PBE relaxation, 2 runs (2 atoms): 5 s (2,916 k-points, 5 steps) and 6 s (5,488 k-points, 4 steps) on 4 vCPUs (AMD EPYC).", "PBE single point with band energies (2 atoms, 1,372 k-points, bands at 204 k-points): 2 s on 4 vCPUs (AMD EPYC).", "Together these used 2.3 vCPU-minutes."]}}